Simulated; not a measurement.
{"formula": "BaLa2In2Se7", "space_group": "Pbam", "property": "a calculation that gave no result", "of": "relaxed structure and ground state", "method": {"name": "r²SCAN", "program": "ABINIT 10.8.3", "in_general": "The crystal is relaxed with density functional theory in ABINIT, a plane-wave PAW code, using r²SCAN, a meta-GGA functional, with spin. DFT starts from a learned potential's guess (PET-MAD or PET-OMat) where that lies near the starting structure, and from the starting structure too where the guess goes far. A few collinear magnetic orders are tried wherever a moment survives, and the relaxation keeps the starting symmetry unless such an order lowers it. All this is at 0 K, for perfectly ordered crystals, without zero-point energy, spin–orbit coupling, a Hubbard U or long-range dispersion forces. ABINIT's PAW files are the JTH set, which was made with PBE."}, "notes": ["Its times may leave out other runs that it had begun."], "structure": {"relaxed_in": null, "starting_structure": "a calculated one from the Open Quantum Materials Database", "before_relaxation": {"space_group": "Pbam", "cell": {"a": 12.231, "b": 13.044, "c": 4.237}, "sites": [["Ba", "2a", 0, 0, 0], ["La", "4g", 0.117, 0.3579, 0], ["In", "4h", 0.215, 0.6214, 0.5], ["Se", "2d", 0, 0.5, 0.5], ["Se", "4g", 0.1415, 0.7184, 0], ["Se", "4h", 0.0779, 0.1959, 0.5], ["Se", "4h", 0.2113, 0.9338, 0.5]]}}, "notes_on_the_results": {"notes": ["Our own script stopped ABINIT's run of band energies, because its log had been silent for 30 minutes. But ABINIT logs only the first k-point of such a run, so it was probably still working. That is listed as an error, though the stop was ours."]}, "run_times": {"this_calculation": ["The learned potential PET-MAD, first guess at the structure, which DFT may not use (24 atoms): 11 s on 4 vCPUs (AMD EPYC).", "ABINIT, r²SCAN single point, 2 runs (24 atoms): 9.5 min (8 k-points, spin-polarised, light settings) and 13 min (32 k-points) on 16 vCPUs (Intel Xeon).", "The learned potential PET-OMat, finite-difference Hessian to precondition DFT's relaxation (24 atoms): 14 s on 4 vCPUs (AMD EPYC).", "ABINIT, r²SCAN relaxation (24 atoms, 8 k-points, 4 steps): 34 min on 16 vCPUs (Intel Xeon).", "ABINIT, r²SCAN single point with band energies, unfinished, 2 runs (24 atoms): 65 min (20 k-points) and 77 min (32 k-points) on 16 vCPUs (AMD EPYC).", "Together these used 53 vCPU-hours."]}}